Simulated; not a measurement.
{"formula": "Nb2GaSb3", "space_group": "P-4m2", "property": "electric field gradients and quadrupole couplings", "method": {"name": "r²SCAN", "program": "dft", "known_error": "In our tests on 74 crystals, 83 quadrupole couplings of various elements lay typically 10% from the measured ones, and within 25% four times in five, though small ones can be far off."}, "notes": ["The gradients are for atoms at rest. Vzz is the tensor's principal value of largest size. A coupling is the size of eQVzz/h, for the isotope's tabulated quadrupole moment Q (Stone, IAEA, INDC(NDS)-0833, 2021). A site's number counts its element's sites in the structure's order.", "Spin–orbit coupling is left out, which can move the gradients at and beside Sb. In our tests it moved some heavy elements' by next to nothing, and Bi's in Bi₂Se₃ by over half."], "caution": "Some of these results are doubtful; see the notes after them.", "values": {"sites": {"Nb": {"Vzz_1e21_V_per_m2": -7.59, "asymmetry": 0.59, "isotope": "93Nb", "quadrupole_coupling_size_MHz": 58.7, "highest_NQR_line_MHz": 9.5}, "Ga": {"Vzz_1e21_V_per_m2": -9.6, "asymmetry": 0.0, "isotope": "69Ga", "quadrupole_coupling_size_MHz": 39.7, "highest_NQR_line_MHz": 19.9}, "Sb1": {"Vzz_1e21_V_per_m2": -18.5, "asymmetry": 0.0, "Vzz_axis": "along c", "isotope": "121Sb", "quadrupole_coupling_size_MHz": 243, "highest_NQR_line_MHz": 72.9}, "Sb2": {"Vzz_1e21_V_per_m2": 1.2, "asymmetry": 1.0, "isotope": "121Sb", "quadrupole_coupling_size_MHz": 15.8, "highest_NQR_line_MHz": 4.17}}}, "structure": {"cell": {"a": 3.832, "c": 8.357}, "sites": [["Nb", "2g", 0, 0.5, 0.2547], ["Ga", "1a", 0, 0, 0], ["Sb", "1b", 0.5, 0.5, 0], ["Sb", "2g", 0, 0.5, 0.6115]], "relaxed_in": "r²SCAN", "starting_structure": "a calculated one from the Alexandria database"}, "ground_state": {"method": "r²SCAN", "program": "dft", "energy_above_hull_meV_per_atom": 15, "magnetic_order": "none"}, "notes_on_the_results": {"notes": ["By Löwdin's projections, Sb1's p orbital along the axis of Vzz holds 1.23 electrons, and the two across it 1.01 each on average; Sb2's p orbital along the axis of Vzz holds 1.11 electrons, and the two across it 1.12 each on average. These counts move charge from anions to cations, so they compare only between sites with like neighbours, and to about 0.03 electron. In our tests such counts followed large changes of a gradient, but not always those of about 10%.", "At Nb and Ga, a coarser mesh of k-points may change the gradient by up to a quarter, or by 0.04 × 10²¹ V/m² where it is small.", "Where the asymmetry is near 1, Vzz's sign and axis say little."]}, "run_times": {"this_property": ["r²SCAN single point with electric field gradients (6 atoms, 3,150 k-points): 16 s on 16 vCPUs (AMD EPYC).", "r²SCAN single point with electric field gradients (6 atoms, 1,440 k-points): 30 s on 4 vCPUs (AMD EPYC).", "r²SCAN single point (6 atoms, 648 k-points): 24 s on 4 vCPUs (AMD EPYC).", "Together these used 7.9 vCPU-minutes."]}}